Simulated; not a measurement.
{"title": "On bare NiO(100), one Ni atom takes 2 Cl and then 1 NH₃", "sort": "ligand addition", "process": "A model of a step in thermal atomic layer etching. Materials and reagents are varied systematically, so this pair needn't be a known or workable etch.", "surface": "bare NiO(100). The reacting atom is one of the top Ni atoms, chosen for its low coordination. It starts with 5 O as neighbours.", "notation": "Each energy is that of its equation's right side less the left, so it's negative where energy is released. What isn't in square brackets is a gas.", "series": [{"series": "On oxides, a metal atom takes 2 Cl and then 1 NH₃", "what_changes": "the surface", "here": "bare NiO(100)"}, {"series": "On the (100) face of a rock-salt oxide, a metal atom takes 2 Cl and then 1 NH₃", "what_changes": "the compound", "here": "NiO"}, {"series": "On bare NiO(100), one Ni atom takes 2 Cl and then 1 of a neutral base", "what_changes": "the ligand", "here": "NH₃"}, {"series": "On bare NiO(100), one Ni atom takes 2 Cl and then one NH₃ after another", "what_changes": "their number", "here": 1}], "method": {"slab": "The slab was cut from the crystal, at r²SCAN+rVV10's lattice, as a stoichiometric and nonpolar one whose ending the learned potential PET-MAD chose. Both its sides were relaxed in r²SCAN+rVV10 before its lowest atoms were held. Its ions start in high spin, in an antiferromagnetic order. The searches for lower electronic states keep that order, and no Hubbard U is used. For this record DFT relaxed all but the 64 held atoms of the slab's 160 (Ni₈₀O₈₀), in a periodic cell of 11.75 by 12.08 Å at 76° (1.38 nm²) that is 27.5 Å high.", "dft": "Plane-wave PAW DFT in our DFT code, with a cutoff of 570 eV (around which the plane waves fade out), the Γ point alone, Gaussian smearing of 0.02 eV and a dipole correction. Each gas is one molecule in a box, at the same cutoff. Structures were converged on r²SCAN+rVV10's own forces, to 0.03 eV/Å unless a doubt says otherwise, by our optimiser, in which a learned potential only chooses the next point. Each energy is then a single point with a search for lower electronic states, magnetic ones included. The values in HSE06-D3(BJ), rev-vdW-DF2, RPBE and ωB97M-V are such single points on r²SCAN+rVV10's structures, and not those methods' own minima or saddles. RPBE has no dispersion term, so can put a state that dispersion binds, as it does a large adsorbed molecule, far too high.", "search": "Each changed surface was searched with the potential PET-MAD-S 1.6, learned from r²SCAN without spin, with D3(BJ) added, in 480 to 816 relaxations from random starts, short hot dynamics, ligands placed anew, hops of anions and hops of protons. That potential was shown Mg in place of Ni, and Zn for the reacting atom. The lowest forms were then annealed and ranked again by a second learned potential, for further starts. Only forms in which every ligand is whole and bonded to the reacting atom, and no other metal atom has moved by over 1.6 Å, were counted. Those counts include a deeper search, from new starts and with more moves of anions, for the surface with 2 Cl on its Ni atom and 2 H on its O atoms, the surface with 2 Cl and 1 NH₃ on its Ni atom and 2 H on its O atoms and the surface without its Ni atom and with 2 H in its place. Some of its starts had the Cl and OH where other ligands' searches had put them. The vacancy was also searched without the limit on moves, which gained 0.1 eV at most. Molecules' shapes and spins were searched with the learned potential OrbMol-v2. DFT relaxed the lowest one or few of each, and its own lowest is given. A lower form may exist.", "crystal": "The bulk crystal is NiO in the space group Fm-3m, relaxed in r²SCAN+rVV10, with a 8×8×8 mesh of k-points. It starts as an antiferromagnet, and its largest moment in μB ends at 1.7 in HSE06-D3(BJ), 1.4 in RPBE, 1.3 in rev-vdW-DF2, 1.6 in r²SCAN+rVV10 and 1.7 in ωB97M-V."}, "known_errors": ["This sort of step hasn't been checked against measurements on surfaces.", "A search with twice the effort and another seed led DFT to a form of one of the changed surfaces over 0.1 eV lower in 11 of 46 repeated cases (by up to 1.33 eV). Those repeats were made without any deeper search. On halides, slabs with 1.5 to 2.1 times the atoms changed 12 cases' energies by 0.076 eV on average (2.1% of their mean size), and by at most 0.22. VASP, on the same structures and where it found the same total moments, changed 26 cases' energies by 0.035 eV on average (1.3% of their mean size), and by at most 0.18. A finer k-mesh changed 24 cases' energies by 0.007 eV on average (0.2% of their mean size), and by at most 0.08.", "With two or more ligands on the atom, one search alone can miss a far lower form. ", "Molecules and crystals passed our check of the changes between like cases, against measured or tabulated enthalpies, which include the vibrations that these energies lack. r²SCAN+rVV10's mean errors, with their shares of the enthalpies' mean size, were 0.17 eV (5%) for 19 sublimations of halides, 0.10 eV (9%) for 13 gaseous dimers and adducts, 0.31 eV (33%) for 9 gas reactions that each exchange two to four F for Cl (half of it from InF₃ alone) and 0.33 eV (35%) for 4 reactions that form gaseous acetylacetonates. In the first two groups its values mostly lie above the enthalpies. On r²SCAN+rVV10's structures the four shares were 4, 8, 50 and 52% in HSE06-D3(BJ); 11, 10, 39 and 46% in rev-vdW-DF2; 43, 42, 41 and 53% in RPBE; 4, 5, 35 and 24% in ωB97M-V.", "Energies are electronic ones, extrapolated to no smearing, with no zero-point, thermal or entropy terms and no spin–orbit coupling. They hold for this slab and coverage, and the slab's size wasn't varied for this case.", "These are differences between minima. No barrier was calculated, nor any decomposition of the ligands, and each gas is the one written molecule, though some would condense or form larger ones."], "values": [{"quantity": "energy to take up the last ligand", "definition": "[the surface with 2 Cl on its Ni atom and 2 H on its O atoms] + NH₃ → [the surface with 2 Cl and 1 NH₃ on its Ni atom and 2 H on its O atoms]", "eV": {"r²SCAN+rVV10": -1.11, "HSE06-D3(BJ)": -0.99, "rev-vdW-DF2": -0.94, "RPBE": -0.39, "ωB97M-V": -1.06}, "agreement": "The 4 methods with dispersion agree on the sign, and span 0.17 eV, or 15% of r²SCAN+rVV10's value. RPBE, without dispersion, has the same sign as r²SCAN+rVV10."}, {"quantity": "energy for the atom to leave with its ligands", "definition": "[the surface with 2 Cl and 1 NH₃ on its Ni atom and 2 H on its O atoms] → [the surface without its Ni atom and with 2 H in its place] + NiCl₂(NH₃)", "eV": {"r²SCAN+rVV10": 2.99, "HSE06-D3(BJ)": 2.97, "rev-vdW-DF2": 2.39, "RPBE": 0.89, "ωB97M-V": 2.86}, "agreement": "The 4 methods with dispersion agree on the sign, and span 0.60 eV, or 20% of r²SCAN+rVV10's value. RPBE, without dispersion, has the same sign as r²SCAN+rVV10."}, {"quantity": "energy of the whole removal from this site", "definition": "[the starting surface] + 2 HCl + NH₃ → [the surface without its Ni atom and with 2 H in its place] + NiCl₂(NH₃)", "eV": {"r²SCAN+rVV10": -0.63, "HSE06-D3(BJ)": -0.56, "rev-vdW-DF2": -0.87, "RPBE": -0.92, "ωB97M-V": -0.45}, "agreement": "The 4 methods with dispersion agree on the sign, and span 0.42 eV, or 67% of r²SCAN+rVV10's value. RPBE, without dispersion, has the same sign as r²SCAN+rVV10."}, {"quantity": "energy of the whole removal from the bulk crystal", "definition": "[one Ni atom's share of the bulk crystal] + 2 HCl + NH₃ → NiCl₂(NH₃) + H₂O", "eV": {"r²SCAN+rVV10": -0.21, "HSE06-D3(BJ)": -0.35, "rev-vdW-DF2": -0.54, "RPBE": -1.23, "ωB97M-V": -0.2}, "agreement": "The 4 methods with dispersion agree on the sign, and span 0.34 eV, or 162% of r²SCAN+rVV10's value. RPBE, without dispersion, has the same sign as r²SCAN+rVV10."}], "notes": ["HSE06-D3(BJ)'s values are less sure, since the program warned of the starting surface, the surface with 2 Cl on its Ni atom and 2 H on its O atoms, the surface with 2 Cl and 1 NH₃ on its Ni atom and 2 H on its O atoms and the surface without its Ni atom and with 2 H in its place (dispersion reference change).", "D3's coefficients for Ni switch near these structures, by a step of about 0.08 eV for each such atom, so HSE06-D3(BJ)'s values, and any that build on them, are less sure."], "states": {"about": "All of these are r²SCAN+rVV10's, unless a key names another method. An atom's number is its place in the cell, and a bonded neighbour is any atom within about 1.3 times the sum of the covalent radii. Atoms' moments are Hirshfeld's. A slab's gap and edges are those of the whole thin slab at its k-points, surface states and underside included, so they aren't the material's own. Where a molecule has no bound empty level, its LUMO is a state of its box. The dipole is the whole cell's, and is positive where its positive end is on top. Numbers differ from state to state. Positions are those of the reacting atom, its ligands and their bonded neighbours, or of the atoms around a vacancy, with the vacuum along +z.", "each": [{"state": "the starting surface", "formula": "Ni₈₀O₈₀", "bonded_neighbours_Å": {"Ni76": "O123 2.05, O131 2.07, O142 2.07, O139 2.08, O138 2.08"}, "bonds_that_tie_it_to_the_surface_Å": {"Ni76": [2.05, 2.07, 2.07, 2.08, 2.08]}, "bader_charges_e": {"Ni76": 1.24}, "moments_muB": {"cell": 0.0, "Ni76": -1.6, "sizes on the other Ni": "1.55 to 1.60"}, "gap_eV": {"r²SCAN+rVV10": 1.92, "HSE06-D3(BJ)": 3.71}, "band_edges_from_the_vacuum_eV": {"r²SCAN+rVV10": {"highest_filled": -4.81, "lowest_empty": -2.89}, "HSE06-D3(BJ)": {"highest_filled": -5.58, "lowest_empty": -1.87}}, "dipole_e_Å": 0.0, "positions_Å": "Ni76 4.41 7.27 14.25; O123 4.41 7.30 12.20; O131 2.94 5.81 14.26; O138 2.94 8.74 14.26; O139 5.88 8.74 14.26; O142 5.88 5.81 14.26"}, {"state": "the surface with 2 Cl on its Ni atom and 2 H on its O atoms", "formula": "Ni₈₀H₂O₈₀Cl₂", "other_starts_relaxed_by_dft_lie_higher_by_eV": [0.22, 0.57], "bonded_neighbours_Å": {"Ni76": "O131 1.99, O138 1.99, Cl161 2.26, Cl163 2.27", "H162": "O142 0.98", "H164": "O139 0.98"}, "bonds_that_tie_it_to_the_surface_Å": {"Ni76": [1.99, 1.99]}, "ligands'_bonds_to_metal_atoms_Å": ["Cl: Cl161–Ni76 2.26", "Cl: Cl163–Ni66 2.34, Cl163–Ni76 2.27"], "rise_from_its_starting_place_Å": 1.17, "bader_charges_e": {"Ni76": 1.13, "Cl161": -0.67, "Cl163": -0.6, "sum over the ligands": -1.27}, "moments_muB": {"cell": 0.0, "Ni76": -1.6, "Cl163": -0.16, "sizes on the other Ni": "1.55 to 1.61"}, "gap_eV": {"r²SCAN+rVV10": 1.55, "HSE06-D3(BJ)": 3.58}, "dipole_e_Å": -0.59}, {"state": "the surface with 2 Cl and 1 NH₃ on its Ni atom and 2 H on its O atoms", "formula": "Ni₈₀NH₅O₈₀Cl₂", "other_starts_relaxed_by_dft_lie_higher_by_eV": [0.11, 0.24, 0.24], "bonded_neighbours_Å": {"Ni76": "O131 2.03, O138 2.03, N165 2.08, Cl163 2.40, Cl161 2.42", "H162": "O142 0.98", "H164": "O139 0.98"}, "bonds_that_tie_it_to_the_surface_Å": {"Ni76": [2.03, 2.03]}, "ligands'_bonds_to_metal_atoms_Å": ["Cl: Cl161–Ni71 2.54, Cl161–Ni76 2.42", "Cl: Cl163–Ni54 2.55, Cl163–Ni76 2.40", "NH₃: N165–Ni76 2.08"], "rise_from_its_starting_place_Å": 1.26, "bader_charges_e": {"Ni76": 1.16, "Cl161": -0.67, "Cl163": -0.67, "N165": -1.1, "sum over the ligands": -1.21}, "moments_muB": {"cell": 0.0, "Ni76": -1.6, "sizes on the other Ni": "1.55 to 1.61"}, "gap_eV": {"r²SCAN+rVV10": 1.56, "HSE06-D3(BJ)": 3.57}, "band_edges_from_the_vacuum_eV": {"r²SCAN+rVV10": {"highest_filled": -4.94, "lowest_empty": -3.38}, "HSE06-D3(BJ)": {"highest_filled": -5.77, "lowest_empty": -2.21}}, "dipole_e_Å": -0.1, "positions_Å": "Ni54 4.34 4.35 14.35; Ni71 4.34 10.21 14.35; Ni76 3.44 7.28 15.51; O131 2.83 5.82 14.24; O138 2.82 8.75 14.25; O139 6.15 8.77 14.33; O142 6.14 5.79 14.33; Cl161 4.41 9.17 16.67; H162 5.71 5.92 15.20; Cl163 4.39 5.41 16.67; H164 5.71 8.64 15.20; N165 1.79 7.32 16.78; H166 1.09 8.03 16.60; H167 2.23 7.54 17.67; H168 1.33 6.42 16.88"}, {"state": "NH₃", "formula": "NH₃", "bader_charges_e": {"N1": -1.05}}, {"state": "the surface without its Ni atom and with 2 H in its place", "formula": "Ni₇₉H₂O₈₀", "other_starts_relaxed_by_dft_lie_higher_by_eV": [0.19], "bonded_neighbours_Å": {"H160": "O138 0.97", "H161": "O130 0.97", "O130": "H161 0.97, Ni52 2.09, Ni53 2.14, Ni66 2.16, Ni54 2.16", "O138": "H160 0.97, Ni73 2.09, Ni72 2.13, Ni71 2.15, Ni77 2.18", "O122": "Ni45 1.98, Ni52 2.02, Ni73 2.02, Ni70 2.05, Ni76 2.05", "O141": "Ni59 1.97, Ni77 2.04, Ni70 2.04, Ni54 2.04", "O137": "Ni78 1.96, Ni71 2.04, Ni76 2.04, Ni66 2.04"}, "moments_muB": {"cell": 2.0, "sizes on the other Ni": "1.54 to 1.61"}, "gap_eV": {"r²SCAN+rVV10": 1.74, "HSE06-D3(BJ)": 3.6}, "dipole_e_Å": 0.1, "positions_Å": "O122 4.41 7.29 12.10; O130 2.94 5.82 14.30; O137 2.82 8.86 14.29; O138 5.87 8.75 14.29; O141 5.99 5.70 14.28; H160 5.27 8.11 14.70; H161 3.56 6.43 14.72"}, {"state": "NiCl₂(NH₃)", "formula": "NiNH₃Cl₂", "other_starts_relaxed_by_dft_lie_higher_by_eV": [0.26], "bonded_neighbours_Å": {"Ni1": "N4 2.01, Cl3 2.11, Cl2 2.11"}, "bader_charges_e": {"Ni1": 1.04, "Cl2": -0.6, "Cl3": -0.6, "N4": -1.07}, "moments_muB": {"molecule": 2.0, "Ni1": 1.6, "Cl2": 0.16, "Cl3": 0.16}, "homo_lumo_gap_eV": {"r²SCAN+rVV10": 1.68, "HSE06-D3(BJ)": 3.73}, "positions_Å": "Ni1 7.30 7.96 7.98; Cl2 7.39 9.78 9.03; Cl3 6.62 6.55 6.56; N4 8.79 6.93 8.86; H5 9.35 7.54 9.45; H6 9.39 6.49 8.17; H7 8.41 6.18 9.44"}, {"state": "HCl", "formula": "HCl", "bonded_neighbours_Å": {"H1": "Cl2 1.28"}, "bader_charges_e": {"H1": 0.29, "Cl2": -0.29}}, {"state": "H₂O", "formula": "H₂O", "bonded_neighbours_Å": {"H1": "O2 0.96"}, "bader_charges_e": {"H1": 0.57, "O2": -1.14}}]}, "run_times": ["r²SCAN+rVV10 relaxation in our DFT code, with the learned potential PET-MAD choosing the steps, 12 runs (160 to 168 atoms): 328 to 2,979 s each on 16 vCPUs (AMD EPYC, Intel Xeon).", "r²SCAN+rVV10 single point in our DFT code, with a search for lower electronic states, 12 runs (160 to 168 atoms): 174 to 782 s each on 16 vCPUs (AMD EPYC, Intel Xeon, Intel Xeon 6975P-C).", "search for low forms with the learned potential PET-MAD and D3(BJ), 19 runs (161 to 188 atoms): 1,103 to 4,625 s each on 16 vCPUs (AMD EPYC, Intel Xeon).", "search for low forms with the learned potential PET-MAD and D3(BJ) (160 atoms): 2,071 s on 32 vCPUs (AMD EPYC).", "rev-vdW-DF2 single point in our DFT code, with a search for lower electronic states, 5 runs (160 to 168 atoms): 80 to 244 s each on 16 vCPUs (AMD EPYC, Intel Xeon).", "RPBE single point in our DFT code, with a search for lower electronic states, 5 runs (160 to 168 atoms): 66 to 360 s each on 16 vCPUs (AMD EPYC, Intel Xeon).", "HSE06-D3(BJ) single point in our DFT code, with a search for lower electronic states, 2 runs (160 to 161 atoms): 31 to 34 s each on one H200.", "ωB97M-V single point in our DFT code, with a search for lower electronic states, 2 runs (160 to 161 atoms): 80 to 82 s each on one H200.", "anneals by molecular dynamics, and relaxations with a learned potential, and not DFT, 4 runs (161 to 168 atoms): 121 to 146 s each on one shared H100.", "HSE06-D3(BJ) single point in our DFT code, with a search for lower electronic states, 3 runs (161 to 168 atoms): 36 to 40 s each on one H100.", "ωB97M-V single point in our DFT code, with a search for lower electronic states, 3 runs (161 to 168 atoms): 92 to 116 s each on one H100.", "search for a molecule's low forms with the learned potential OrbMol-v2, 4 runs (2 to 7 atoms): 8 to 17 s each on 8 vCPUs (AMD EPYC).", "r²SCAN+rVV10 relaxation of a molecule in our DFT code, with the learned potential OrbMol-v2 choosing the steps, 5 runs (2 to 7 atoms): 13 to 122 s each on 16 vCPUs (AMD EPYC).", "r²SCAN+rVV10 single point of a molecule in our DFT code, with a search for lower electronic states, 5 runs (2 to 7 atoms): 32 to 270 s each on 8 vCPUs (AMD EPYC).", "rev-vdW-DF2 single point of a molecule in our DFT code, with a search for lower electronic states, 4 runs (2 to 7 atoms): 18 to 78 s each on 8 vCPUs (AMD EPYC).", "RPBE single point of a molecule in our DFT code, with a search for lower electronic states, 4 runs (2 to 7 atoms): 9 to 44 s each on 8 vCPUs (AMD EPYC).", "HSE06-D3(BJ) single point of a molecule in our DFT code, with a search for lower electronic states, 3 runs (2 to 4 atoms): 17 to 23 s each on 8 vCPUs (AMD EPYC).", "ωB97M-V single point of a molecule in our DFT code, with a search for lower electronic states, 3 runs (2 to 4 atoms): 60 to 68 s each on 8 vCPUs (AMD EPYC).", "HSE06-D3(BJ) single point of a molecule in our DFT code, with a search for lower electronic states (7 atoms): 12 s on one H100.", "ωB97M-V single point of a molecule in our DFT code, with a search for lower electronic states (7 atoms): 26 s on one H200.", "r²SCAN+rVV10 single point of the bulk crystal in our DFT code, with a search for lower electronic states (4 atoms): 8 s on 16 vCPUs (AMD EPYC).", "rev-vdW-DF2 single point of the bulk crystal in our DFT code, with a search for lower electronic states (4 atoms): 5 s on 16 vCPUs (AMD EPYC).", "RPBE single point of the bulk crystal in our DFT code, with a search for lower electronic states (4 atoms): 6 s on 16 vCPUs (AMD EPYC).", "HSE06-D3(BJ) single point of the bulk crystal in our DFT code, with a search for lower electronic states (4 atoms): 15 s on one H100.", "ωB97M-V single point of the bulk crystal in our DFT code, with a search for lower electronic states (4 atoms): 19 s on one H100."]}